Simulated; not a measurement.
{"formula": "V3Ga2C", "space_group": "P4_132", "property": "Bader charges", "method": {"name": "r²SCAN, with Bader's analysis of the density", "program": "our DFT code", "known_error": "In our tests on over 100 crystals, our DFT code's and VASP's mean charges of an element differed by 0.01 e in the median, and by about 0.3 e at most, in perchlorates, where our DFT code's match a calculation with all the electrons."}, "notes": ["A Bader charge is not an oxidation state: in a salt it's usually smaller, and in an alloy it also counts how the atoms share the space.", "Our own script averages the atoms' charges, and gives any maximum of the density on a bond between two like atoms of a non-metal or metalloid to those atoms.", "Electrons between the atoms, as in an electride, count as an atom's unless the density has a maximum there."], "values": {"mean_charges_e": {"V": 0.98, "Ga": -0.57, "C": -1.82}, "mean_basin_volumes_Å3": {"V": 10.1, "Ga": 15.3, "C": 11.0}}, "structure": {"cell": {"a": 6.604}, "sites": [["V", "12d", 0.125, 0.2079, 0.4579], ["Ga", "8c", 0.0685, 0.0685, 0.0685], ["C", "4a", 0.375, 0.375, 0.375]], "relaxed_in": "r²SCAN", "starting_structure": "a calculated one from the Alexandria database"}, "ground_state": {"method": "r²SCAN", "program": "our DFT code", "energy_above_hull_meV_per_atom": 27, "magnetic_order": "none"}, "run_times": {"this_property": ["Our DFT code, r²SCAN single point with Bader charges (24 atoms, 500 k-points): 29 s on 16 vCPUs (AMD EPYC)."]}}